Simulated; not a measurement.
{"formula": "Rb3Ga2F9", "space_group": "P6_3/mmc", "property": "spin–orbit splittings at the band edges", "method": {"name": "r²SCAN with spin–orbit coupling", "program": "dft", "known_error": "In our tests on 11 semiconductors with no atom heavier than tellurium, r²SCAN's split-off energies were typically 5% under the measured ones (in Carrier and Wei, arXiv:cond-mat/0403409), while its gaps are usually too narrow, and its spin splittings have had only one test against measurement (Sakano et al., arXiv:1205.3005)."}, "notes": ["The bands, and so the gap, were made self-consistent with spin–orbit coupling, with no atom moved.", "The crystal has an inversion, which with time reversal keeps every level twofold, so no band's spins are split.", "The remaining notes are on the crystal's structure and ground state.", "The gap of a halide in r²SCAN is typically 25 to 35% too narrow, by our tests."], "values": {"r²SCAN_gap_without_the_coupling_eV": 6.95, "r²SCAN_gap_with_the_coupling_eV": 6.94, "valence_top_at": "Γ", "conduction_bottom_at": "Γ", "valence_spin_splitting_meV": 0, "valence_spin_splitting_coefficient_α_eV_Å": 0, "conduction_spin_splitting_meV": 0, "conduction_spin_splitting_coefficient_α_eV_Å": 0}, "structure": {"cell": {"a": 6.015, "c": 15.183}, "sites": [["Rb", "2b", 0, 0, 0.25], ["Rb", "4f", "1/3", "2/3", 0.0746], ["Ga", "4f", "1/3", "2/3", 0.658], ["F", "6h", 0.529, 0.058, 0.25], ["F", "12k", 0.1817, 0.3634, 0.5986]], "relaxed_in": "r²SCAN", "starting_structure": "a calculated one from the Alexandria database"}, "ground_state": {"method": "r²SCAN", "program": "dft", "energy_above_hull_meV_per_atom": 28, "magnetic_order": "none"}, "notes_on_the_results": {"notes": ["Without the coupling, neither edge is a threefold level that lies clear of the other bands, so no split-off energy is given."]}, "run_times": {"this_property": ["r²SCAN+SOC single point with band energies (28 atoms, 32 k-points, with a search for the band edges over many further k-points): 19 s on 16 vCPUs (Intel Xeon)."]}}